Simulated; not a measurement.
{"property": "adsorption energy", "adsorbate": "PCl3", "adsorbate_name": "phosphorus trichloride", "adsorbate_formula": "Cl3P", "surface": "bare CoSi₂(111), ending in a Si–Co–Si trilayer", "series": ["Adsorption of the compounds MCl3 on bare CoSi₂(111), ending in a Si–Co–Si trilayer, changing the central atom M", "Adsorption of PCl3 on bare silicides and aluminides, changing the compound"], "definition": "The energy of the slab with one adsorbate, less those of the relaxed clean slab and the free adsorbate, so that a negative one means binding. It has no zero-point, thermal or spin–orbit term.", "method": "Plane-wave PAW DFT, with a dipole correction and Gaussian smearing of 0.2 eV, extrapolated to none. r²SCAN+rVV10 relaxed the slabs at a cutoff of 570 eV with a shifted 3×3 mesh. rev-vdW-DF2 and vdW-DF2 each relaxed the lowest structure and its references again, with no search of its own (so a looser form may be lower in it) and with the slab scaled to its own lattice, at 510 eV (570 for vdW-DF2). The free adsorbate is in a box, at Γ with 0.01 eV of smearing. The DFT code's cutoffs are the middle of a smooth edge, and its single points have its search for lower electronic states. The slab's runs have no spin.", "slab": "The slab was cut from the bulk crystal, with 3 Si–Co–Si trilayers. The lowest is held at the bulk's places. Its cell has 54 Si and 27 Co, and one adsorbate on one side, which is 0.91 per nm².", "search": "The learned potential PET-MAD with D3 and another learned potential proposed poses from 208 starts and 48 further moves. DFT took a few steps in 13 trials, and went on to relax 4. The search was for the whole molecule, and didn't look for its reactions, whose products may lie much lower. Starts were put in contact, so a barrier may lie between the gas and a structure here.", "known_errors": "This sort of face wasn't checked against measurements. On others r²SCAN+rVV10 mostly bound small adsorbates too strongly, with mean errors of 23% for atoms, radicals and CO on bare metals, 31% for other molecules there and 41% on bare conducting compounds. Against the RPA on its own structures, on Cu, Ru, Mo and TiN, r²SCAN+rVV10 bound molecules more strongly by 0.42 eV on average (44%, in 38 cases), and atoms and radicals by 0.45 eV (12%, in 17). rev-vdW-DF2 did so by 21% and 13%. In 70 random cases, two searches that were at least as thorough as this one differed by over 0.05 eV in five (by up to 1.2 eV, or about 50%), and in a sixth only one of them found a minimum with the molecule whole. So a lower structure is missed in a few per cent or more. In 25 cases, 1.3 to 2 times the area moved the energy by 0.02 eV on average (1%), and 0.19 at most. On ten metallic faces two more held layers moved CO's and O's energies by 0.06 eV on average (2%), and by 0.13 at most.", "adsorption_energy_eV": {"r²SCAN+rVV10": -1.71, "rev-vdW-DF2": -1.41, "vdW-DF2": -0.63}, "agreement": "The 3 functionals agree on the sign. They span 1.08 eV, or 63% of r²SCAN+rVV10's value.", "lower_product_from_another_start": {"about": "So in r²SCAN+rVV10 the whole adsorbate is at best metastable. The barrier to this wasn't calculated and may be high, and other products may lie lower.", "binding": "It is split into P (bonded to the surface's Co and Si), 2 × Cl (bonded to the surface's Si) and Cl (bonded to the surface's Co and Si). Within the adsorbate 3 P–Cl bonds opened. Within the slab 5 Co–Si and 2 Si–Si bonds opened and 4 Co–Si bonds formed.", "energy_from_the_same_zero_eV": {"r²SCAN+rVV10": -3.79, "rev-vdW-DF2": -3.29, "vdW-DF2": -2.38}}, "log10_of_the_desorption_rate_per_s": {"about": "Only an estimate, which takes the binding energy for the barrier. Its prefactor of 1e16 per second is assumed, and could be off by two or three powers of ten. Each 0.1 eV of error in the energy is about another, and r²SCAN+rVV10 mostly binds too strongly, so the true rate is probably higher, and may lie outside the range. A reaction may come first.", "150 °C": {"r²SCAN+rVV10": -4, "range_over_the_functionals": [-4, 8]}, "300 °C": {"r²SCAN+rVV10": 1, "range_over_the_functionals": [1, 10]}}, "in_r²SCAN+rVV10": {"geometry": {"about": "A bond here is a distance within 0.4 Å of the sum of two covalent radii, or 0.3 Å with H.", "binding": "Its P is bonded to 1 Co of the surface.", "bonds_to_the_surface": {"adsorbate P (which had bonds to 3 Cl) to surface Co": {"ang": [2.09], "bond_index_ICOBI": [0.51]}}, "height_of_its_lowest_P_over_the_outermost_Si_ang": 1.87, "its_most_changed_bonds_free_and_adsorbed_ang": {"P–Cl": [[2.055, 2.056], [2.055, 2.056], [2.056, 2.055]]}, "angles_free_and_adsorbed_deg": {"at its bonded P": [[100.6, 100.6, 100.7], [98.2, 98.2, 98.2]]}, "largest_move_in_the_slab_but_for_H_ang": {"Co": 0.42}, "shortest_distance_to_its_periodic_images_ang": 8.15}, "parts_of_the_energy_eV": {"straining_the_slab": 0.42, "straining_the_adsorbate": 0.03, "joining_the_two_in_those_shapes": -2.16}, "rVV10's_term_within_the_whole_eV": -0.43, "bader_charges_e": {"net_on_the_adsorbate's_atoms": -0.13, "at_its_closest_bonds_before_and_after": {"adsorbate P (which had bonds to 3 Cl)": [1.64, 1.55], "surface Co": [-1.02, -0.69]}}, "dipole_of_the_free_adsorbate_debye": 0.48, "work_function_clean_and_covered_eV": [5.33, 5.18], "d_band_centre_of_the_clean_site_from_the_fermi_level_eV": {"Co": -1.28}, "vibrations": {"about": "Harmonic and unscaled. The slab is fixed but for atoms bonded to the adsorbate (unless 6.5 or more times as heavy as their partner), so some modes are partly the slab's. The zero-point change is with all of it fixed. The adsorbed list has only modes with over 12% of their kinetic energy on the adsorbate. Modes against the surface are rough, and those under 100 cm⁻¹ aren't listed.", "free_per_cm": [505, 486, 486, 255, 183, 183], "adsorbed_per_cm": [505, 463, 462, 328, 229, 208, 208, 138, 137], "change_of_zero_point_energy_on_adsorption_eV": 0.04}, "other_relaxed_structures": [{"binding": "Its P is bonded to 1 Si of the surface.", "closest_bonds": ["adsorbate P (which had bonds to 3 Cl) to surface Si, 2.28 Å"], "energy_from_the_same_zero_eV": -0.92}], "structure": {"about": "In Å, from the slab's nearest atom, with z along the outward normal.", "cell_ang": [[11.259, 0.0, 0.0], [-5.629, 9.75, 0.0], [0.0, 0.0, 29.0]], "adsorbate": ["P 0.00 0.00 2.09", "Cl -1.56 0.90 3.09", "Cl 1.55 0.90 3.09", "Cl 0.00 -1.79 3.09"], "nearest_atoms_of_the_slab": ["Co 0.00 0.00 0.00", "Si 0.00 2.28 0.22", "Si 1.97 -1.14 0.22", "Si -1.97 -1.14 0.22", "Si -3.77 2.17 0.21", "Si 3.77 2.17 0.21", "Si 0.00 -4.35 0.21", "Si -1.84 1.06 -1.16", "Si 1.85 1.06 -1.16", "Si 0.00 -2.13 -1.16"]}}, "as_the_other_functionals_relaxed_it": {"rev-vdW-DF2": {"lattice_longer_by_percent": 0.8, "bond_from_its_P_to_Co_ang": 2.1}, "vdW-DF2": {"lattice_longer_by_percent": 3.1, "bond_from_its_P_to_Co_ang": 2.17}}, "orbital_levels_from_the_vacuum_eV": {"about": "An empty level within 1.2 eV of the vacuum is left out.", "r²SCAN+rVV10": {"free_adsorbate": {"highest_filled": -7.31, "lowest_empty": -2.1}}}, "runs_below": "They are those on the slab with its adsorbate, and any that ran out of memory. The references' had like inputs, and are left out with their warnings. The first steps were stopped after six on purpose, which the DFT code can call a failure.", "run_times": ["relaxations with a learned potential, and not DFT (85 atoms): 19 s on one shared H100.", "search for poses with the learned potential PET-MAD-S 1.6.0 and D3 (85 atoms): 1,024 s on 16 vCPUs (AMD EPYC).", "r²SCAN+rVV10 first steps from several poses in the DFT code, 4 runs (85 atoms): 760 to 1,905 s each on 8 vCPUs (AMD EPYC, Intel Xeon).", "r²SCAN+rVV10 relaxation, 2 runs (85 atoms): 222 to 452 s each on 8 vCPUs (AMD EPYC).", "r²SCAN+rVV10 forces at displaced structures, for vibrations, in the DFT code (85 atoms): 3,401 s on 8 vCPUs (AMD EPYC).", "r²SCAN+rVV10 single point, 3 runs (85 atoms): 391 to 712 s each on 8 vCPUs (AMD EPYC, Intel Xeon).", "rev-vdW-DF2 relaxation, 2 runs (85 atoms): 326 to 424 s each on 8 vCPUs (Intel Xeon).", "rev-vdW-DF2 single point, 2 runs (85 atoms): 232 to 317 s each on 8 vCPUs (Intel Xeon).", "vdW-DF2 relaxation, 2 runs (85 atoms): 336 to 1,061 s each on 8 vCPUs (Intel Xeon).", "vdW-DF2 single point, 2 runs (85 atoms): 136 to 177 s each on 8 vCPUs (AMD EPYC, Intel Xeon)."]}